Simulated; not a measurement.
{"step": "SiH3N(CH3)2* → N(CH3)2* + SiH3*", "covered_by": "iPr-amd*, 2 in the cell, or 1.3 a nm²", "abbreviations": {"iPr-amd": "N,N'-diisopropylacetamidinate, C8H17N2"}, "face": "CoSi₂(111)", "about": "Part of a network of reactions for the thermal atomic layer deposition of CoSi2 on itself. The slab was cut from the crystal at rev-vdW-DF2's lattice (a = 5.349 Å), and is 10.7 Å thick, with its lowest 50% of atoms held and Si outermost. In rev-vdW-DF2 it had the lowest surface energy of 18 endings of 9 low-index faces that aren't polar, each in its smallest cell, at chemical potentials midway between those of the film's equilibria with its two neighbouring solids. In rev-vdW-DF2's tests of this slab with Cl, CO and an adatom, a finer k-mesh than the energies' moved an energy of adsorption by up to 0.02 eV (1.6%), a wider cell (where the site was the same) by 0.01 eV (1.2%), and more held layers by 0.09 eV (7.5%), where the percentages are of those energies' mean size.", "method": "Plane-wave PAW DFT in our DFT code. rev-vdW-DF2 made the structures and vibrations, from starts that learned potentials proposed, and r²SCAN+rVV10, optB88-vdW and RPBE are single points on those structures. optB88-vdW is close kin to rev-vdW-DF2, so their agreement shows little. RPBE has no dispersion, so it binds large fragments too weakly, to the slab and to each other. A star marks what is adsorbed. Energies are electronic, with no zero-point energy unless they say so. PET-MAD ran with D3 dispersion. The slab is Co48Si96, with its lowest 72 atoms held, in a cell of 1.49 nm² by 30 Å, with a dipole correction. Its k-mesh is 2×2 shifted for structures and 3×3 shifted for energies, which are extrapolated from a Gaussian smearing of 0.2 eV. Each energy had a search for lower electronic states. rev-vdW-DF2's also tested for a magnet, and the other methods have spin only where it found one. In a bond or a structure the slab's atoms are marked (s) and the layer's (l), and z is from the slab's highest atom under the layer alone. Atoms count as bonded within 1.22 times the sum of their covalent radii plus 0.1 Å, and hollows of different stacking aren't told apart. Wavenumbers are with the slab held still, so by the reduced mass the stretch of a bond to one of its atoms is too low, by up to about half where that atom is much the lighter. The layer is held still too, so the stretch of a heavy atom's bond to one of its light atoms can be several times too low. The layer's copies are spectators, and whatever the equation names is added to them. Every structure has that same count, which stay whole on the slab but are arranged anew, and its energy is taken against the layer alone, as its own search arranged it, which needn't be the lowest way. What is added can squeeze the spectators into the rest of a small cell, which can cost more than on a wide face at this coverage. Only a metal atom that is added, bare or in a complex, may bond to spectators, and not if one of its ligands is their like. Any other bond to one counts as another species, and so as another step. Whether such a layer would form, or last at a process's temperature, isn't tested here. Each reactant and product is at its lowest found, in a cell of its own with the whole layer. But SiH3N(CH3)2* was sought by landing the free molecule, so a lower form may lie behind a barrier. A path may pass through such a form, and the values still count from the given one.", "the_layer_alone_in_rev-vdW-DF2": {"copies_by_their_bonds": {"N to 1 Co; N to 1 Si": 2}}, "search": "The learned potential PET-MAD began 36 scans and 80 guesses with the bonds half made, and refined the lowest.", "known_errors": ["Against 15 barriers of small molecules on Ru, Rh, Ir and NiAl, derived from measurements (three are those of functionals that match molecular beams, one of them RPBE), the mean absolute error was 0.41 eV (46% of the mean size) in rev-vdW-DF2, 0.50 (55%) in r²SCAN+rVV10, 0.35 (39%) in optB88-vdW and 0.16 (18%) in RPBE. On average rev-vdW-DF2 put the 7 from the gas 0.56 eV (77%) too low, the 5 splittings on the surface 0.29 eV (31%) too low and the 3 recombinations 0.28 eV (22%) too high. In rev-vdW-DF2, 29 differences between them of over 0.2 eV (0.87 on average) were 58% off, and 86% had the right sign. So rev-vdW-DF2 missed our pass mark (0.2 eV and 25%, with differences under 50% off and 85% right in sign). RPBE met it. Trends between faces are barely tested. No measured case had a halogen, a precursor or a large ligand, or was on Mo or a silicide.", "That check is of clean faces. Among spectators only two values were checked, water's binding among O on Ru and CO's barrier to burning among O on Rh (with 0.44 of a layer, against the measured 0.5), and the mean absolute error was 0.18 eV (20% of the mean size) in rev-vdW-DF2, 0.33 (37%) in r²SCAN+rVV10, 0.18 (21%) in optB88-vdW and 0.27 (30%) in RPBE. These are too few for a pass.", "A lower arrangement may exist. A fragment that is no step's reactant has seldom had such a start.", "Of 161 random states and tops on covered faces, a search twice as long from another seed found one lower by over 0.1 eV for 29 (18%), by 1.12 eV at most, and only a higher one for 25. It found one for 1 of the 2 that had none.", "In 14 random cases with no spin in the narrower cells, VASP's r²SCAN+rVV10 gave the saddles' heights over their two ends within 0.008 eV of this program's on average (1.0% of their mean size), and 0.04 eV at worst."], "outcome": "Its barrier is unknown, which doesn't show that the step is slow. The search with the potential found no path from these reactants to these products. That may mean that the layer leaves it no room or reacts with it, or only that the search failed.", "doubts": ["Some of these results are doubtful; see the notes after them."], "notes_on_the_results": {"doubts": ["On PET-MAD 7 of 56 starts of SiH3N(CH3)2* broke up, so it may split where it reaches the slab, as most of those starts put it in a ready hole in the layer. Its state is only the lowest that stayed whole."]}, "run_times": ["a search for a fragment's layers with the learned potential PET-MAD (279 atoms): 5,493 s on 16 vCPUs (AMD EPYC).", "anneals by molecular dynamics, and relaxations with a learned potential, and not DFT (198 atoms): 154 s on one shared H100.", "relaxations with a learned potential, and not DFT (198 atoms): 2 s on one shared H100.", "rev-vdW-DF2 relaxation of a slab in our DFT code, 4 runs (198 atoms): 214 to 551 s each on 16 vCPUs (AMD EPYC).", "rev-vdW-DF2 single point on a slab in our DFT code, with a search for lower electronic states (198 atoms): 1,160 s on 16 vCPUs (AMD EPYC).", "a search for a fragment's poses with the learned potential PET-MAD (157 atoms): 1,300 s on 16 vCPUs (Intel Xeon).", "a search for a step's saddles with the learned potential PET-MAD, 2 runs (157 to 211 atoms): 6,371 to 8,953 s each on 16 vCPUs (Intel Xeon).", "a search for a fragment's poses among spectators with the learned potential PET-MAD (211 atoms): 1,347 s on 16 vCPUs (AMD EPYC)."]}